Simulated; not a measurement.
{"formula": "C12H12N10NiO4S2", "space_group": "P-1", "property": "band gap", "method": {"name": "HSE06, without phonons or spin–orbit coupling", "program": "dft", "known_error": "In our tests on 44 magnetic insulators of 3d metals, HSE06 missed the measured gap, mostly an edge of absorption, by 0.7 eV on average, and was usually too wide."}, "notes": ["The least direct gap is taken within one spin.", "Excitations within a partly filled d shell can absorb light far below this gap.", "Coordinates of k are in the reciprocal axes of the conventional cell.", "The remaining notes are on the crystal's structure and ground state.", "r²SCAN+rVV10 can choose the wrong magnetic order, or give one to a crystal that really has none."], "caution": "The crystal's structure or ground state is in some doubt; see the notes after the results.", "values": {"band_gap_eV": 3.56, "gap_type": "indirect, but nearly direct", "valence_top_at": "zone-boundary point k = (0, 0.5, 0)", "conduction_bottom_at": "zone-boundary point k = (0, 0.5, −0.5)", "least_direct_gap_eV": 3.58, "least_direct_gap_at": "zone-boundary point k = (0, 0.5, 0)"}, "structure": {"cell": {"a": 7.529, "b": 7.887, "c": 8.839, "alpha": 106.2, "beta": 108.46, "gamma": 104.16}, "sites": [["Ni", "1a", 0, 0, 0], ["C", "2i", 0.0242, 0.1729, 0.7381], ["C", "2i", 0.226, 0.0833, 0.3989], ["C", "2i", 0.3728, 0.0361, 0.6592], ["C", "2i", 0.4592, 0.2286, 0.1233], ["C", "2i", 0.4689, 0.6779, 0.3757], ["C", "2i", 0.4733, 0.7961, 0.2777], ["O", "2i", 0.0154, 0.7317, 0.9288], ["O", "2i", 0.3359, 0.5205, 0.3245], ["N", "2i", 0.0624, 0.8122, 0.4095], ["N", "2i", 0.0691, 0.9905, 0.2476], ["N", "2i", 0.2259, 0.9783, 0.4978], ["N", "2i", 0.2943, 0.1158, 0.0558], ["N", "2i", 0.3749, 0.2528, 0.4628], ["H", "2i", 0.1104, 0.3731, 0.1557], ["H", "2i", 0.1155, 0.7216, 0.8817], ["H", "2i", 0.16, 0.2828, 0.8412], ["H", "2i", 0.3542, 0.9408, 0.7255], ["H", "2i", 0.3654, 0.3449, 0.3989], ["H", "2i", 0.3531, 0.7448, 0.1505], ["S", "2i", 0.3134, 0.6145, 0.7726]], "relaxed_in": "r²SCAN+rVV10", "starting_structure": "a measured one from the Crystallography Open Database"}, "ground_state": {"method": "r²SCAN+rVV10", "program": "dft", "energy_above_hull_meV_per_atom": 210, "band_gap_eV": 2.55, "magnetic_order": "ferromagnetic", "kind_of_order_is_decided_in_this_method": false}, "notes_on_the_results": {"notes": ["Both edges belong to the minority spin.", "The remaining notes are on the crystal's structure and ground state.", "Its volume ends 6% smaller than in the measured structure from which it began. The calculation leaves out thermal and zero-point expansion.", "The magnetic order is undecided, since the lowest states are too close to rank with confidence. The spins lie 7.5 Å or more apart and hardly couple, so they would be paramagnetic at all but the lowest temperatures."]}, "run_times": {"this_property": ["HSE06 single point with band energies (41 atoms, 18 k-points, bands at 6 k-points, spin-polarised): 56 s on 16 vCPUs (AMD EPYC)."]}}